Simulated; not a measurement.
{"formula": "Cs2AgInCl6", "space_group": "Fm-3m", "property": "each d shell's own U and V, and the gap and moments with them", "method": {"name": "linear response for U and V in r²SCAN, starting from the crystal as relaxed in r²SCAN+rVV10", "program": "dft", "settings": {"element": "Ag"}, "run_in": "r²SCAN+U+V", "as_run": ["Linear response in the DFT code, in r²SCAN, gives this crystal no U. Ag has a full d shell, with every orbital at least 98% filled, and a full shell barely responds to a shift of its levels, so that a U from it would mean nothing."], "in_general": "U, the repulsion within a d shell, and V, that with the ligands' p shells, come from their occupations' response to shifted levels, self-consistently in r²SCAN, on the ground state's structure and magnetic order. A U belongs to its functional and orbitals, here the 2+ ions'. Gaps missed measured ones by 0.4 eV on average in chlorides, bromides and chalcogenides, and 1 in oxides. MnF₂'s is over 3 eV too narrow. The DFT code calculates the states, their responses and each U and V. Our own scripts take means, gaps and orbitals' shares from its outputs, and the middle of any V that it gives only as a range."}, "structure": {"cell": {"a": 10.423}, "sites": [["Cs", "8c", 0.25, 0.25, 0.25], ["Ag", "4a", 0, 0, 0], ["In", "4b", 0.5, 0.5, 0.5], ["Cl", "24e", 0.2576, 0, 0]], "relaxed_in": "r²SCAN+rVV10", "starting_structure": "a measured one from the Crystallography Open Database"}, "values": {"mean_U_by_linear_response_in_r²SCAN_in_eV": null, "mean_V_to_the_ligands_by_linear_response_in_r²SCAN_in_eV": null, "band_gap_by_r²SCAN+U+V_in_eV": null, "band_gap_by_r²SCAN+U_with_its_own_U_and_no_V_in_eV": null, "largest_moment_of_an_atom_by_r²SCAN+U+V_in_μB": null}, "notes_on_the_results": {"notes": ["Linear response in the DFT code, in r²SCAN, gives this crystal no U. Ag has a full d shell, with every orbital at least 98% filled, and a full shell barely responds to a shift of its levels, so that a U from it would mean nothing."]}, "run_times": {"this_calculation": ["r²SCAN+U+V ground state (10 atoms, 2×2×2 k-mesh): 5 s on 4 vCPUs (Intel Xeon)."]}}